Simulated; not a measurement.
{"formula": "CaAg3Ga2", "space_group": "Cmmm", "property": "electric field gradients and quadrupole couplings", "method": {"name": "r²SCAN", "program": "dft", "known_error": "In our tests on 74 crystals, 83 quadrupole couplings of various elements lay typically 10% from the measured ones, and within 25% four times in five, though small ones can be far off."}, "notes": ["The gradients are for atoms at rest. Vzz is the tensor's principal value of largest size. A coupling is the size of eQVzz/h, for the isotope's tabulated quadrupole moment Q (Stone, IAEA, INDC(NDS)-0833, 2021). A site's number counts its element's sites in the structure's order."], "caution": "Some of these results are doubtful; see the notes after them.", "structure": {"cell": {"a": 5.321, "b": 9.716, "c": 4.521}, "sites": [["Ca", "2a", 0, 0, 0], ["Ag", "2c", 0.5, 0, 0.5], ["Ag", "4i", 0, 0.3223, 0], ["Ga", "4f", 0.25, 0.25, 0.5]], "relaxed_in": "r²SCAN", "starting_structure": "a calculated one, made by putting other elements into a structure from the Materials Project or the Crystallography Open Database and relaxing it with the learned potential PET-OMat"}, "values": {"sites": {"Ca": {"Vzz_1e21_V_per_m2": 1.94, "asymmetry": 0.06, "isotope": "43Ca", "quadrupole_coupling_size_MHz": 1.91, "highest_NQR_line_MHz": 0.409}, "Ag1": {"Vzz_1e21_V_per_m2": 7.48, "asymmetry": 0.13}, "Ag2": {"Vzz_1e21_V_per_m2": -4.96, "asymmetry": 0.37}, "Ga": {"Vzz_1e21_V_per_m2": -3.14, "asymmetry": 0.21, "Vzz_axis": "along c", "isotope": "69Ga", "quadrupole_coupling_size_MHz": 13.0, "highest_NQR_line_MHz": 6.53}}}, "ground_state": {"method": "r²SCAN", "program": "dft", "energy_above_hull_meV_per_atom": 47, "magnetic_order": "none"}, "notes_on_the_results": {"notes": ["At Ga, a coarser mesh of k-points changes the gradient by 11%.", "By Löwdin's projections, Ga's p orbital along the axis of Vzz holds 1.00 electrons, and the two across it 0.86 each on average. These counts move charge from anions to cations, so they compare only between sites with like neighbours, and to about 0.03 electron. In our tests an imbalance of under 0.2 electron followed the gradient poorly.", "At Ca, Ag1 and Ag2, a coarser mesh of k-points may change the gradient by up to a quarter, or by 0.04 × 10²¹ V/m² where it is small."]}, "run_times": {"this_property": ["r²SCAN single point with electric field gradients, 2 runs (6 atoms): 13 s (1,728 k-points) and 18 s (3,840 k-points) on 16 vCPUs (AMD EPYC).", "r²SCAN single point (6 atoms, 768 k-points): 26 s on 4 vCPUs (AMD EPYC).", "Together these used 10 vCPU-minutes."]}}